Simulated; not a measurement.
{"formula": "Sc5Ge2Se2", "space_group": "Cmce", "property": "plasma frequency and Fermi velocity", "method": {"name": "r²SCAN", "program": "The DFT code and BoltzTraP2 26.3.1", "known_error": "In our tests on 28 metals, its plasma frequencies missed the measured ones by 13% in the median and were mostly too high, most of all in the magnets Fe and FeSn, at 1.7 and 2.6 times the measured."}, "notes": ["BoltzTraP2 interpolated the bands from 688 irreducible k-points. The sums over the Fermi surface are at 300 K, without spin–orbit coupling. The plasma frequency is Drude's, unscreened. All electrons are taken to have one mean free path λ, which isn't calculated. Correlations that make electrons heavier are left out.", "These are the figures of the magnetic order that is given, and can change much with that order."], "caution": "The crystal's structure or ground state is in some doubt; see the notes after the results.", "values": {"plasma_frequency_eV": 1.93, "rms_fermi_velocity_1e5_m_per_s": 2.19, "resistivity_times_mean_free_path_1e-16_ohm_m2": 31.9, "lowest_plasma_frequency_eV": 1.85, "highest_plasma_frequency_eV": 2.03, "resistivity_times_mean_free_path_along_best_axis_1e-16_ohm_m2": 28.8, "resistivity_times_mean_free_path_along_worst_axis_1e-16_ohm_m2": 33.9, "spin_polarisation_of_current_percent": 12}, "structure": {"cell": {"a": 13.629, "b": 7.232, "c": 7.224}, "sites": [["Sc", "4a", 0, 0, 0], ["Sc", "16g", 0.133, 0.1638, 0.3361], ["Ge", "8f", 0, 0.1367, 0.6354], ["Se", "8d", 0.2027, 0, 0]], "relaxed_in": "r²SCAN", "starting_structure": "a calculated one from the Alexandria database"}, "ground_state": {"method": "r²SCAN", "program": "dft", "energy_above_hull_meV_per_atom": 75, "magnetic_order": "ferromagnetic"}, "notes_on_the_results": {"notes": ["The plasma frequency is 2.03 eV along b, 1.92 along a and 1.85 along c, with a root mean square of 1.93.", "The resistivity times λ is 28.8 × 10⁻¹⁶ Ω m² along b, 33.5 along a and 33.9 along c, with a harmonic mean of 31.9.", "The mean plasma frequency is 1.45 eV for the majority spin and 1.28 eV for the minority spin, which add in squares. In these sums the two spins have 0.22 and 0.37 states per eV and atom, with root-mean-square velocities of 2.71 and 1.82 × 10⁵ m/s. With one relaxation time, the current's spin polarisation is 12%, in favour of the majority spin.", "The remaining notes are on the crystal's structure and ground state.", "DFT often gives a metal weak moments that the real one lacks, so this one's may not be real."]}, "run_times": {"this_property": ["r²SCAN single point with band energies, 7 runs (18 atoms, 256 k-points, spin-polarised): from 61 s (bands at 42 k-points) to 2.9 min (bands at 320 k-points) on 16 vCPUs (AMD EPYC), summing to 15 min.", "BoltzTraP2, band interpolation and Boltzmann transport, 4 runs (18 atoms, 19 bands): from 3 s (42 irreducible k-points) to 6 s (688 irreducible k-points) on 4 vCPUs (AMD EPYC), summing to 17 s.", "Together these used 3.9 vCPU-hours."]}}